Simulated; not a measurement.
{"material": "AgMg(110) on Mo₅Si₃(101) (W₅Si₃ structure)", "family": "metal films on silicides and a germanide", "design": {"metal": "AgMg(110)", "substrate": "Mo5Si3(101)"}, "interface": "AgMg(110) on Mo₅Si₃(101) (W₅Si₃ structure)", "metal_structure": "caesium chloride", "model": "A clean film on a clean face, at 0 K. It is strained to a common cell with at least six of its atoms to a layer, and never to a smaller one or a multiple of that, even where the two lattices match, so it usually meets the face at many different sites. The work of adhesion is the work to part them, or twice the metal's surface energy if that is less. The contact angle follows from it by the Young–Dupré equation.", "method": "r²SCAN+rVV10 with PAW at 450 eV, in the DFT code. The learned potential PET-MAD searched for the face's reconstruction and the film's placing, and DFT relaxed the lowest that it found, with the ceramic's lower half held and the film's outer layers rigid. There is no dipole correction. Each material's crystal and surface energy, and an insulator's band edges, were calculated once beforehand, and aren't among this design's timed runs.", "check_against_measurements": {"summary": "No measurement of wetting was found for these crystals, so the values are unchecked. On insulating oxides and halides, the same method's changes were 0.73 J/m² off, against 0.84 for predicting none.", "properties": {}}, "warnings": ["The film is perfectly ordered, and none of its elements is let gather at a face. Its contact angle is only formal."], "caution": "Some of these results are doubtful; see the notes after them.", "work_of_adhesion_J_per_m2": 2.18, "work_to_part_J_per_m2": 2.49, "work_to_part_before_sides_relax_J_per_m2": 2.83, "work_to_part_by_PET_MAD_J_per_m2": 2.14, "given_back_as_sides_relax_J_per_m2": {"film": 0.23, "ceramic": 0.11}, "contact_angle_degrees": 0, "metal_surface_energy_J_per_m2": 1.09, "ceramic_surface_energy_mean_of_both_faces_J_per_m2": 2.74, "first_layer_above_highest_ceramic_atom_angstrom": 1.9, "first_layer_to_nearest_ceramic_atom": {"Ag–Mo": {"least_angstrom": 2.77, "mean_angstrom": 2.93, "film_atoms": 7, "film_atoms_near_the_least": 7, "near_means_within_angstrom": 0.35}, "Ag–Si": {"least_angstrom": 2.56, "mean_angstrom": 3.06, "film_atoms": 7, "film_atoms_near_the_least": 4, "near_means_within_angstrom": 0.35}, "Mg–Mo": {"least_angstrom": 2.7, "mean_angstrom": 2.92, "film_atoms": 7, "film_atoms_near_the_least": 5, "near_means_within_angstrom": 0.35}, "Mg–Si": {"least_angstrom": 2.66, "mean_angstrom": 2.93, "film_atoms": 7, "film_atoms_near_the_least": 5, "near_means_within_angstrom": 0.35}}, "in_the_top_angstrom_of_a_cell_of_the_bare_face": "4 Mo and 3 Si", "area_angstrom2": 103.9, "film_principal_strains": [0.0369, -0.0635], "angle_as_laid_between_film_shortest_in_plane_bond_and_face_shortest_repeat_degrees": 11.0, "k_mesh": [3, 3, 1], "crystals": ["Mo₅Si₃ is indexed in I4/mcm, with a = 9.626 Å, c = 4.884 Å, as DFT relaxed it. It started from the Crystallography Open Database's entry 1537674, which PET-MAD relaxed first.", "AgMg is indexed in Pm-3m, with a = 3.288 Å, as DFT relaxed it. It started from the Crystallography Open Database's entry 1509456, which PET-MAD relaxed first."], "structure_relaxed_by_PET_MAD": {"cell_angstrom": [[6.407, 7.184, 0.0], [-8.056, 7.184, 0.0], [0.0, 0.0, 27.545]], "elements": ["Mo", "Mo", "Si", "Si", "Mo", "Mo", "Mo", "Mo", "Si", "Si", "Mo", "Mo", "Si", "Si", "Mo", "Mo", "Mo", "Mo", "Si", "Si", "Mo", "Mo", "Mo", "Mo", "Si", "Si", "Mo", "Mo", "Si", "Si", "Mo", "Mo", "Mo", "Mo", "Si", "Si", "Mo", "Mo", "Mo", "Mo", "Si", "Si", "Mo", "Mo", "Si", "Si", "Mo", "Mo", "Mo", "Mo", "Si", "Si", "Mo", "Mo", "Mo", "Mo", "Si", "Si", "Mo", "Mo", "Si", "Si", "Mo", "Mo", "Mg", "Mg", "Mg", "Mg", "Mg", "Mg", "Mg", "Ag", "Ag", "Ag", "Ag", "Ag", "Ag", "Ag", "Mg", "Mg", "Mg", "Mg", "Mg", "Mg", "Mg", "Ag", "Ag", "Ag", "Ag", "Ag", "Ag", "Ag", "Mg", "Mg", "Mg", "Mg", "Mg", "Mg", "Mg", "Ag", "Ag", "Ag", "Ag", "Ag", "Ag", "Ag", "Mg", "Mg", "Mg", "Mg", "Mg", "Mg", "Mg", "Ag", "Ag", "Ag", "Ag", "Ag", "Ag", "Ag"], "positions_angstrom": [[0.215, 2.797, 5.5], [-0.61, 9.981, 5.5], [3.582, 5.387, 5.701], [-3.649, 5.387, 5.701], [5.658, 6.907, 6.023], [-1.574, 6.907, 6.023], [1.06, 5.315, 5.846], [0.235, 12.499, 5.846], [-2.97, 9.068, 5.702], [4.262, 9.068, 5.702], [-5.254, 10.18, 6.24], [1.978, 10.18, 6.24], [-6.472, 7.928, 6.118], [0.76, 7.928, 6.118], [-2.393, 11.458, 6.687], [-1.568, 4.274, 6.687], [-4.236, 7.41, 7.247], [2.996, 7.41, 7.247], [0.738, 3.684, 7.829], [-0.086, 10.868, 7.829], [-1.333, 8.668, 7.934], [-0.509, 1.484, 7.934], [0.332, 6.184, 8.036], [-6.899, 6.184, 8.036], [-3.673, 9.754, 8.097], [-2.848, 2.569, 8.097], [2.993, 4.809, 8.265], [-4.238, 4.809, 8.265], [4.981, 6.298, 8.513], [-2.25, 6.298, 8.513], [-6.049, 8.956, 8.852], [1.182, 8.956, 8.852], [-2.177, 11.31, 9.485], [-1.364, 4.131, 9.514], [2.063, 6.794, 9.932], [-5.124, 6.788, 9.9], [-3.143, 8.318, 10.122], [4.088, 8.287, 10.134], [-0.498, 6.925, 10.345], [-1.316, 14.102, 10.286], [-4.54, 10.514, 10.269], [2.704, 10.505, 10.306], [1.176, 4.42, 10.401], [0.39, 11.616, 10.384], [-0.094, 2.24, 10.6], [-0.886, 9.421, 10.578], [4.065, 5.716, 11.055], [-3.143, 5.706, 11.088], [-5.872, 8.807, 11.619], [1.401, 8.838, 11.705], [-1.714, 12.279, 12.032], [-0.918, 5.186, 12.191], [-2.992, 10.12, 12.209], [-2.156, 2.912, 12.284], [-1.315, 7.782, 12.593], [-0.381, 0.495, 12.549], [2.707, 3.954, 12.528], [-4.365, 4.104, 12.694], [1.424, 6.172, 12.52], [-5.878, 6.128, 12.476], [-3.852, 7.71, 12.62], [3.463, 7.677, 12.738], [0.314, 3.139, 13.02], [-0.344, 10.358, 12.944], [0.262, 15.482, 14.568], [-1.45, 10.764, 15.383], [-4.623, 20.857, 14.837], [-2.979, 15.734, 15.011], [-3.639, 12.554, 13.998], [-6.12, 16.586, 14.668], [-1.702, 19.89, 14.894], [0.586, 18.306, 15.053], [-1.359, 13.459, 15.02], [2.823, 16.417, 15.033], [-3.908, 18.243, 15.136], [-5.606, 14.014, 15.259], [1.072, 12.047, 15.11], [-8.548, 15.385, 15.236], [0.99, 16.784, 17.392], [-0.556, 12.636, 17.52], [-2.217, 8.544, 17.44], [-2.125, 17.783, 17.285], [-3.68, 13.704, 17.285], [-5.396, 18.884, 17.418], [-7.057, 14.706, 17.48], [-1.324, 15.21, 17.395], [-3.14, 11.118, 17.428], [1.677, 14.256, 16.976], [-4.682, 16.229, 17.235], [-6.15, 12.214, 17.546], [-7.679, 17.272, 17.358], [-3.028, 20.344, 17.293], [0.222, 14.734, 19.721], [-1.373, 10.629, 19.721], [-4.617, 20.892, 19.721], [-2.995, 15.76, 19.721], [-4.59, 11.655, 19.721], [-6.212, 16.787, 19.721], [-1.4, 19.866, 19.721], [-0.589, 17.3, 19.721], [-2.184, 13.195, 19.721], [2.628, 16.274, 19.721], [-3.806, 18.326, 19.721], [-5.401, 14.221, 19.721], [1.033, 12.168, 19.721], [-8.618, 15.247, 19.721], [1.02, 16.787, 22.045], [-0.575, 12.682, 22.045], [-2.17, 8.576, 22.045], [-2.197, 17.813, 22.045], [-3.792, 13.708, 22.045], [-5.414, 18.84, 22.045], [-7.009, 14.734, 22.045], [-1.386, 15.247, 22.045], [-2.981, 11.142, 22.045], [1.831, 14.221, 22.045], [-4.603, 16.274, 22.045], [-6.198, 12.168, 22.045], [-7.82, 17.3, 22.045], [-3.008, 20.379, 22.045]]}, "structure_relaxed_by_DFT": {"cell_angstrom": [[6.407, 7.184, 0.0], [-8.056, 7.184, 0.0], [0.0, 0.0, 27.545]], "elements": ["Mo", "Mo", "Si", "Si", "Mo", "Mo", "Mo", "Mo", "Si", "Si", "Mo", "Mo", "Si", "Si", "Mo", "Mo", "Mo", "Mo", "Si", "Si", "Mo", "Mo", "Mo", "Mo", "Si", "Si", "Mo", "Mo", "Si", "Si", "Mo", "Mo", "Mo", "Mo", "Si", "Si", "Mo", "Mo", "Mo", "Mo", "Si", "Si", "Mo", "Mo", "Si", "Si", "Mo", "Mo", "Mo", "Mo", "Si", "Si", "Mo", "Mo", "Mo", "Mo", "Si", "Si", "Mo", "Mo", "Si", "Si", "Mo", "Mo", "Mg", "Mg", "Mg", "Mg", "Mg", "Mg", "Mg", "Ag", "Ag", "Ag", "Ag", "Ag", "Ag", "Ag", "Mg", "Mg", "Mg", "Mg", "Mg", "Mg", "Mg", "Ag", "Ag", "Ag", "Ag", "Ag", "Ag", "Ag", "Mg", "Mg", "Mg", "Mg", "Mg", "Mg", "Mg", "Ag", "Ag", "Ag", "Ag", "Ag", "Ag", "Ag", "Mg", "Mg", "Mg", "Mg", "Mg", "Mg", "Mg", "Ag", "Ag", "Ag", "Ag", "Ag", "Ag", "Ag"], "positions_angstrom": [[0.215, 2.797, 5.5], [-0.61, 9.981, 5.5], [3.582, 5.387, 5.701], [-3.649, 5.387, 5.701], [5.658, 6.907, 6.023], [-1.574, 6.907, 6.023], [1.06, 5.315, 5.846], [0.235, 12.499, 5.846], [-2.97, 9.068, 5.702], [4.262, 9.068, 5.702], [-5.254, 10.18, 6.24], [1.978, 10.18, 6.24], [-6.472, 7.928, 6.118], [0.76, 7.928, 6.118], [-2.393, 11.458, 6.687], [-1.568, 4.274, 6.687], [-4.236, 7.41, 7.247], [2.996, 7.41, 7.247], [0.738, 3.684, 7.829], [-0.086, 10.868, 7.829], [-1.333, 8.668, 7.934], [-0.509, 1.484, 7.934], [0.332, 6.184, 8.036], [-6.899, 6.184, 8.036], [-3.673, 9.754, 8.097], [-2.848, 2.569, 8.097], [2.993, 4.809, 8.265], [-4.238, 4.809, 8.265], [4.981, 6.298, 8.513], [-2.25, 6.298, 8.513], [-6.049, 8.956, 8.852], [1.182, 8.956, 8.852], [-2.178, 11.307, 9.505], [-1.388, 4.131, 9.532], [2.039, 6.778, 9.916], [-5.162, 6.773, 9.88], [-3.173, 8.278, 10.112], [4.05, 8.256, 10.121], [-0.501, 6.905, 10.341], [-1.324, 14.087, 10.306], [-4.56, 10.5, 10.267], [2.68, 10.485, 10.298], [1.147, 4.397, 10.409], [0.364, 11.588, 10.382], [-0.131, 2.226, 10.583], [-0.924, 9.405, 10.566], [4.048, 5.695, 11.055], [-3.179, 5.685, 11.098], [-5.894, 8.792, 11.599], [1.377, 8.808, 11.696], [-1.718, 12.31, 12.106], [-0.921, 5.167, 12.17], [-3.004, 10.151, 12.19], [-2.178, 2.91, 12.272], [-1.325, 7.773, 12.572], [-0.423, 0.513, 12.542], [2.694, 3.923, 12.534], [-4.405, 4.061, 12.663], [1.421, 6.165, 12.51], [-5.846, 6.139, 12.438], [-3.851, 7.744, 12.643], [3.446, 7.668, 12.734], [0.288, 3.126, 13.01], [-0.377, 10.331, 12.934], [0.221, 15.503, 14.548], [-1.488, 10.741, 15.36], [-4.632, 20.806, 14.805], [-2.993, 15.7, 15.0], [-3.69, 12.551, 14.019], [-6.098, 16.608, 14.68], [-1.711, 19.891, 14.876], [0.548, 18.304, 15.048], [-1.342, 13.407, 14.909], [2.809, 16.369, 14.992], [-3.858, 18.215, 15.093], [-5.655, 14.016, 15.23], [1.054, 12.033, 15.067], [-8.517, 15.4, 15.168], [1.014, 16.778, 17.339], [-0.564, 12.628, 17.454], [-2.221, 8.517, 17.389], [-2.099, 17.774, 17.23], [-3.681, 13.682, 17.234], [-5.38, 18.88, 17.357], [-7.072, 14.704, 17.448], [-1.313, 15.196, 17.354], [-3.107, 11.107, 17.441], [1.661, 14.241, 16.924], [-4.668, 16.215, 17.244], [-6.137, 12.217, 17.528], [-7.669, 17.276, 17.314], [-3.022, 20.327, 17.294], [0.221, 14.728, 19.681], [-1.374, 10.622, 19.681], [-4.618, 20.886, 19.681], [-2.996, 15.754, 19.681], [-4.591, 11.648, 19.681], [-6.213, 16.78, 19.681], [-1.401, 19.859, 19.681], [-0.59, 17.293, 19.681], [-2.185, 13.188, 19.681], [2.627, 16.267, 19.681], [-3.807, 18.32, 19.681], [-5.402, 14.214, 19.681], [1.032, 12.162, 19.681], [-8.618, 15.241, 19.681], [1.019, 16.78, 22.006], [-0.576, 12.675, 22.006], [-2.171, 8.57, 22.006], [-2.198, 17.806, 22.006], [-3.793, 13.701, 22.006], [-5.415, 18.833, 22.006], [-7.01, 14.728, 22.006], [-1.387, 15.241, 22.006], [-2.982, 11.135, 22.006], [1.83, 14.214, 22.006], [-4.604, 16.267, 22.006], [-6.199, 12.162, 22.006], [-7.821, 17.293, 22.006], [-3.009, 20.372, 22.006]]}, "work_of_adhesion_is_capped": "The calculated work to part is larger than the metal's own work of cohesion, so the work of adhesion is the latter. The work to part is the interface's, and a margin of under about 0.1 J/m² doesn't settle which would break first.", "notes_on_the_results": {"warnings": ["The first layer's atoms have moved sideways against one another by 0.6 Å in rms, so that layer has turned or rearranged under the rest of the film, and the results are for that structure. In PET-MAD this placing takes 2.14 J/m² to part, against a median of 2.09 for all 16."]}, "run_times": ["search of a film's placings with PET-MAD (120 atoms): 114 s on 16 vCPUs (Intel Xeon).", "r²SCAN+rVV10 relaxation of a slab, 5 runs (56 to 120 atoms): 46 to 667 s each on 16 vCPUs (AMD EPYC, Intel Xeon)."]}